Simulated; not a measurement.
{"formula": "C8H17ClF2N3O2P", "space_group": "P-1", "property": "Bader charges", "method": {"name": "r²SCAN+rVV10, with Bader's analysis of the density", "program": "our DFT code", "known_error": "In our tests on over 100 crystals, our DFT code's and VASP's mean charges of an element differed by 0.01 e in the median, and by about 0.3 e at most, in perchlorates, where our DFT code's match a calculation with all the electrons."}, "notes": ["Sites are numbered by element in the order of the structure's list, and are given only where an element's atoms differ by 0.05 e or more.", "A Bader charge is not an oxidation state: in a salt it's usually smaller, and in an alloy it also counts how the atoms share the space.", "Our own script averages the atoms' charges, and gives any maximum of the density on a bond between two like atoms of a non-metal or metalloid to those atoms.", "The remaining notes are on the crystal's structure and ground state.", "In a crystal of molecules, the gap in r²SCAN+rVV10 was typically 35 to 45% narrower than by G₀W₀ in our tests."], "values": {"mean_charges_e": {"C": 0.46, "H": 0.1, "P": 3.7, "O": -1.37, "N": -1.62, "Cl": -0.2, "F": -0.67}, "charges_of_unlike_sites_e": {"C1": 0.39, "C2": -0.03, "C3": -0.02, "C4": -0.02, "C5": 1.63, "C6": 0.39, "C7": 1.41, "C8": -0.03, "H1": 0.44, "H2": 0.02, "H3": 0.48, "H4": 0.02, "H5": 0.03, "H6": 0.0, "H7": 0.01, "H8": 0.01, "H9": 0.03, "H10": 0.02, "H11": 0.02, "H12": 0.01, "H13": 0.03, "H14": 0.03, "H15": 0.55, "H16": 0.01, "H17": 0.01, "O1": -1.21, "O2": -1.54}, "mean_basin_volumes_Å3": {"C": 7.8, "H": 6.3, "P": 3.3, "O": 17.7, "N": 14.3, "Cl": 31.5, "F": 15.6}}, "structure": {"cell": {"a": 7.84, "b": 9.629, "c": 9.708, "alpha": 99.69, "beta": 106.1, "gamma": 109.92}, "sites": [["C", "2i", 0.022, 0.3474, 0.242], ["C", "2i", 0.1604, 0.5082, 0.252], ["C", "2i", 0.1847, 0.6955, 0.8608], ["C", "2i", 0.1679, 0.3016, 0.9082], ["C", "2i", 0.2566, 0.1242, 0.3921], ["C", "2i", 0.2766, 0.3158, 0.8002], ["C", "2i", 0.3757, 0.0602, 0.3173], ["C", "2i", 0.3769, 0.2051, 0.7998], ["H", "2i", 0.0911, 0.6506, 0.584], ["H", "2i", 0.0725, 0.2628, 0.1978], ["H", "2i", 0.0353, 0.179, 0.6047], ["H", "2i", 0.0607, 0.1831, 0.8794], ["H", "2i", 0.1242, 0.5965, 0.3081], ["H", "2i", 0.1499, 0.5187, 0.14], ["H", "2i", 0.0921, 0.3777, 0.9047], ["H", "2i", 0.1876, 0.6921, 0.9732], ["H", "2i", 0.2425, 0.6156, 0.8192], ["H", "2i", 0.2798, 0.8118, 0.8683], ["H", "2i", 0.3113, 0.531, 0.3134], ["H", "2i", 0.2697, 0.3318, 0.0224], ["H", "2i", 0.2687, 0.0855, 0.7559], ["H", "2i", 0.3859, 0.4344, 0.8334], ["H", "2i", 0.4567, 0.3468, 0.4331], ["H", "2i", 0.466, 0.2233, 0.7304], ["H", "2i", 0.4716, 0.2227, 0.9133], ["P", "2i", 0.2165, 0.3701, 0.5305], ["O", "2i", 0.1058, 0.0331, 0.3943], ["O", "2i", 0.3624, 0.5322, 0.6054], ["N", "2i", 0.0184, 0.332, 0.3904], ["N", "2i", 0.1407, 0.2887, 0.6484], ["N", "2i", 0.331, 0.2785, 0.4472], ["Cl", "2i", 0.3102, 0.0661, 0.1275], ["F", "2i", 0.3332, 0.9136, 0.318], ["F", "2i", 0.4316, 0.8598, 0.6124]], "relaxed_in": "r²SCAN+rVV10", "starting_structure": "a measured one from the Crystallography Open Database"}, "ground_state": {"method": "r²SCAN+rVV10", "program": "our DFT code", "energy_above_hull_meV_per_atom": 223, "magnetic_order": "none"}, "notes_on_the_results": {"notes": ["The remaining notes are on the crystal's structure and ground state.", "Its volume ends 5% smaller than in the measured structure from which it began. The calculation leaves out thermal and zero-point expansion."]}, "run_times": {"this_property": ["Our DFT code, r²SCAN+rVV10 single point with Bader charges (68 atoms, 72 k-points): 53 s on 16 vCPUs (Intel Xeon)."]}}